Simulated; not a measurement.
{"formula": "Mg10Si3O14(OH)4", "space_group": "Pnnm", "property": "the elastic constants, and the bulk, shear and Young's moduli", "method": {"name": "small strains, starting from the crystal as relaxed in LDA", "program": "our DFT code", "run_in": "LDA", "as_run": ["Our DFT code strained the relaxed crystal, in LDA."], "in_general": "The cell is strained slightly along each independent direction, its atoms are relaxed, and the elastic constants are read from the stresses, in the ground state's own method and magnetic order. The moduli are Hill's means for a dense polycrystal at 0 K. They say how a perfect crystal gives at first, and nothing of when it yields or breaks. Our DFT code, VASP or ABINIT gives the forces and stresses, and our own scripts fit the constants to them. Outside our DFT code they also relax the atoms, and they correct VASP's stress for its cutoff."}, "notes": ["Our DFT code strained the relaxed crystal, in LDA."], "structure": {"cell": {"a": 5.047, "b": 13.813, "c": 8.639}, "sites": [["Mg", "4e", 0, 0, 0.3409], ["Mg", "4f", 0, 0.5, 0.3223], ["Mg", "4g", 0.335, 0.1743, 0], ["Mg", "8h", 0.1568, 0.823, 0.176], ["H", "8h", 0.0826, 0.188, 0.3995], ["Si", "2a", 0, 0, 0], ["Si", "4g", 0.0158, 0.3762, 0], ["O", "4g", 0.0091, 0.2578, 0], ["O", "4g", 0.2968, 0.5873, 0], ["O", "4g", 0.3046, 0.9208, 0], ["O", "8h", 0.0207, 0.2462, 0.3421], ["O", "8h", 0.1458, 0.0736, 0.1457], ["O", "8h", 0.1689, 0.4143, 0.1573]], "relaxed_in": "LDA", "starting_structure": "a published one from the Crystallography Open Database, whose coordinates are uncertain"}, "values": {"bulk_modulus_in_GPa": 158, "shear_modulus_in_GPa": 100, "Young's_modulus_in_GPa": 247}, "notes_on_the_results": {"notes": ["Elastic constants in GPa (atoms relaxed under strains of about 1%, x along a and y in the plane of a and b): C₁₁ = 289, C₁₂ = 77.5, C₁₃ = 99.6, C₂₂ = 316, C₂₃ = 84.1, C₃₃ = 295, C₄₄ = 94.1, C₅₅ = 99.2, C₆₆ = 94.0.", "A polycrystal, by Hill's mean: bulk modulus 158 GPa, shear modulus 99.7 GPa, Young's modulus 247 GPa, Poisson's ratio 0.24."]}, "run_times": {"this_calculation": ["Our DFT code, LDA relaxation in a fixed cell for the elastic constants, 7 runs (70 atoms, 36 k-points): from 24 s (1 step) to 75 s (4 steps) on 16 vCPUs, summing to 5.3 min."]}}